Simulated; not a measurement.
{"formula": "Sr2Pd2Al", "space_group": "Fdd2", "property": "Raman spectrum", "method": {"name": "harmonic modes at Γ, from force constants by perturbation theory in r²SCAN", "program": "The DFT code, with our own scripts for the modes and their symmetries", "known_error": "In our tests on 8 metals, half of 23 measured Raman lines were met within 2.1%, but three were 13 to 15% off."}, "notes": ["The lines' areas aren't calculated.", "The k-points can move a metal's low modes far: in our tests a denser mesh raised one by half in one metal, and made a large imaginary one real in another."], "caution": "Some of these results are doubtful; see the notes after them.", "values": {"lines_allowed_by_symmetry": 27, "strongest_line_cm-1": null, "strongest_line_percent_of_area": null, "strongest_line_efficiency_1e-9_per_cm_per_sr": null, "total_efficiency_1e-9_per_cm_per_sr": null, "lines": [{"frequency_cm-1": 67, "symmetry": "A2", "kinetic_energy_and_motion": "Pd 55%, Sr 44%"}, {"frequency_cm-1": 68, "symmetry": "B1", "kinetic_energy_and_motion": "Pd 92%"}, {"frequency_cm-1": 72, "symmetry": "A1", "kinetic_energy_and_motion": "Pd 97%"}, {"frequency_cm-1": 74, "symmetry": "B2", "kinetic_energy_and_motion": "Pd 70%, Sr 21%"}, {"frequency_cm-1": 89, "symmetry": "B2", "kinetic_energy_and_motion": "Pd 50%, Sr 49%"}, {"frequency_cm-1": 89, "symmetry": "A1", "kinetic_energy_and_motion": "Sr 82%, Pd 18%"}, {"frequency_cm-1": 90, "symmetry": "B1", "kinetic_energy_and_motion": "Sr 57%, Pd 43%"}, {"frequency_cm-1": 93, "symmetry": "A2", "kinetic_energy_and_motion": "Sr 72%, Pd 22%"}, {"frequency_cm-1": 94, "symmetry": "A2", "kinetic_energy_and_motion": "Pd 86%"}, {"frequency_cm-1": 97, "symmetry": "B2", "kinetic_energy_and_motion": "Sr 71%, Pd 27%"}, {"frequency_cm-1": 102, "symmetry": "B1", "kinetic_energy_and_motion": "Pd 86%"}, {"frequency_cm-1": 103, "symmetry": "B2", "kinetic_energy_and_motion": "Pd 69%, Sr 29%"}, {"frequency_cm-1": 106, "symmetry": "A2", "kinetic_energy_and_motion": "Sr 72%, Pd 28%"}, {"frequency_cm-1": 108, "symmetry": "A1", "kinetic_energy_and_motion": "Pd 81%"}, {"frequency_cm-1": 110, "symmetry": "A1", "kinetic_energy_and_motion": "Sr 87%"}, {"frequency_cm-1": 116, "symmetry": "B1", "kinetic_energy_and_motion": "Sr 96%"}, {"frequency_cm-1": 123, "symmetry": "A1", "kinetic_energy_and_motion": "Sr 67%, Pd 33%"}, {"frequency_cm-1": 129, "symmetry": "A2", "kinetic_energy_and_motion": "Pd 94%"}, {"frequency_cm-1": 130, "symmetry": "B1", "kinetic_energy_and_motion": "Sr 89%"}, {"frequency_cm-1": 131, "symmetry": "B2", "kinetic_energy_and_motion": "Sr 84%, Pd 16%"}, {"frequency_cm-1": 134, "symmetry": "A2", "kinetic_energy_and_motion": "Sr 89%"}, {"frequency_cm-1": 192, "symmetry": "A2", "kinetic_energy_and_motion": "Al 87%"}, {"frequency_cm-1": 198, "symmetry": "A1", "kinetic_energy_and_motion": "Al 86%"}, {"frequency_cm-1": 225, "symmetry": "B1", "kinetic_energy_and_motion": "Al 85%"}, {"frequency_cm-1": 234, "symmetry": "B2", "kinetic_energy_and_motion": "Al 94%"}, {"frequency_cm-1": 289, "symmetry": "B2", "kinetic_energy_and_motion": "Al 85%"}, {"frequency_cm-1": 309, "symmetry": "B1", "kinetic_energy_and_motion": "Al 98%"}], "optical_modes_by_where_symmetry_allows_them": {"Raman": "7A2", "Raman and infrared": "6A1 + 7B1 + 7B2"}}, "structure": {"cell": {"a": 10.397, "b": 15.699, "c": 6.044}, "sites": [["Sr", "16b", 0.082, 0.2008, 0], ["Pd", "16b", 0.0899, 0.1284, 0.4914], ["Al", "8a", 0, 0, 0.2781]], "relaxed_in": "r²SCAN", "starting_structure": "a measured one from the Crystallography Open Database"}, "ground_state": {"method": "r²SCAN", "program": "dft", "energy_above_hull_meV_per_atom": 0, "magnetic_order": "none"}, "notes_on_the_results": {"notes": ["In r²SCAN the crystal has no gap, so any laser would be in resonance.", "A separate calculation of its harmonic spectrum, by frozen waves, found no imaginary mode at its own wavevectors."]}, "run_times": {"this_property": ["r²SCAN DFPT Γ-point phonons with their ground state (10 atoms, 384 k-points): 46 min on 16 vCPUs (Intel Xeon)."]}}